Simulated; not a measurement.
{"title": "Selective deposition: binding and first reactions of SiMe₃(NEt₂) [(diethylamino)trimethylsilane] on methylated amorphous SiO₂ (a model of SiOCH), with 2.8 Si–CH₃ and 1.4 OH per nm²", "notation": "A star marks what is bound to the surface. Me is methyl and NEt₂ is diethylamido.", "series": [{"series": "Selective deposition: SiMe₃(NEt₂) [(diethylamino)trimethylsilane] on each surface", "what_changes": "the surface"}, {"series": "Selective deposition: each inhibitor on methylated amorphous SiO₂ (a model of SiOCH), with 2.8 Si–CH₃ and 1.4 OH per nm²", "what_changes": "the inhibitor"}], "method": {"slab": "The slab was cut from a glass that the learned potential PET-MAD-S 1.6 quenched from the melt, and that r²SCAN+rVV10 relaxed to zero stress. Its lower part is held, and the cut bonds there are capped with H or OH. That potential chose which silanols to condense, and CH₃ then took the place of four of the six OH that were left. One OH lies in the open, and the other is sheltered, on a Si that also bears a CH₃. r²SCAN+rVV10 relaxed that, and found none of a learned potential's annealed forms lower. For this record DFT relaxed all but the 34 held atoms of the slab's 109 (Si₂₉C₄H₂₀O₅₆), in a periodic cell of 12.05 by 12.04 Å at 91° (1.45 nm²) that is 32.5 Å high.", "dft": "Plane-wave PAW DFT, with a cutoff of 540 eV (around which the plane waves fade out), the Γ point alone, Gaussian smearing of 0.01 eV and a dipole correction. Each gas is one molecule in a box, at the same cutoff. Structures were converged on r²SCAN+rVV10's own forces, to 0.03 eV/Å unless a doubt says otherwise, by our optimiser, in which a learned potential only chooses the next point. Each energy is then a single point with a search for lower electronic states, magnetic ones included. The values in HSE06-D3(BJ), optB88-vdW, rev-vdW-DF2 and ωB97M-V are such single points on r²SCAN+rVV10's structures, and not those methods' own minima or saddles.", "search_for_poses": "Poses of the whole molecule were proposed by the learned potential PET-MAD-S 1.6.0 and another learned potential, from 240 starts and by brief heating. DFT relaxed 6 of the lowest. The bound state is the lowest that stayed whole, of those and of the reactions' own starts, and a lower one may exist.", "search_for_reactions": "The sorts of reaction were chosen by rule, from the molecule's groups and the face's sites. Each was searched with the potential PET-MAD (PET-MAD-S 1.6, learned from r²SCAN without spin), with D3(BJ) added, from many docked starts at a few sites of each kind and from the lowest poses, by climbing from half-made bonds and by driving them. A second search with a learned potential proposed further paths. DFT followed the likeliest paths of the likeliest sorts, going by their tops and by how firmly their products are held. A product is its own path's, and a lower one may lie at another site. A saddle has a negative curvature in DFT, and was followed down on both sides. No barrier was searched for between the gas, the bound state and a path's own start. A lower path, or another reaction altogether, may exist.", "warnings": "The optimiser's points go through the program's interface for dynamics, which can warn of a trajectory's energy whenever the search jumps to an unrelated structure. A real change of electronic state at a given structure shows against its single point, and is then listed as a doubt.", "states": "All of these are r²SCAN+rVV10's, unless a key names another method. An atom's number is its place in the cell, and a bonded neighbour is any atom within about 1.3 times the sum of the covalent radii, which at a saddle can be a mere contact. Energies count from the surface before the step, with any arriving gas far away. An imaginary wavenumber is from DFT's curvature along a direction that the optimiser's model gave, so its size is a lower limit. A slab's gap and edges are those of the whole thin slab at its k-points, surface states and underside included, so they aren't the material's own. Where a molecule has no bound empty level, its LUMO is a state of its box. The dipole is the whole cell's, and is positive where its positive end is on top. Lists of vibrations hold the other atoms still, and so can give a smaller imaginary one. Positions are those of the molecule and the atoms that hold it, with the vacuum along +z."}, "known_errors": ["This method's transition states missed our check against measurements: r²SCAN+rVV10 put 18 of 19, mostly of small molecules on silicon and metals, lower against the gas than experiments do, and was off by 0.38 eV on average (76% of their mean size, or 3.7 decades in a rate at 250 °C), and rev-vdW-DF2 by 0.30 eV (59%). A second check judged r²SCAN+rVV10's mean errors by pass marks that we fixed beforehand. Its measurements are mostly of small molecules, and its desorptions mostly of weakly bound ones, near 200 K. The 55 free-energy barriers to desorption from metals were 22% off, mostly too high, which passes, but is no better than guessing one value for all (rev-vdW-DF2 was 30% off, mostly too low, and misses). Without Au and Ag r²SCAN+rVV10's error is 32%, which would miss. The 31 on bare oxides and graphite were 18% off, which passes (rev-vdW-DF2 was 29% off, and misses). The 20 prefactors of desorption were 1.5 decades off, mostly too high, which only just passes, but is no better than guessing one value for all. The 16 free-energy barriers to a first reaction on metals were 26% off, mostly too low, which misses (rev-vdW-DF2 was 26% off, mostly too low, and misses). The 14 free-energy barriers to a layer's decomposition on metals were 51% off, mostly too high, which misses, and is no better than guessing one value for all (rev-vdW-DF2 was 50% off, and misses). The worst was four times too high, in a perfect layer that left its fragments no free site, and 3 more layers gave no value. The 10 chances that a precursor reacts at a collision were 4.2 decades off, too high in 8, which misses, and is no better than guessing one value for all (rev-vdW-DF2 was 4.0 decades off, too high in 8, and misses). About half of those references are our estimates from the dose that saturates a face, whereas the calculation is for its best site. The 12 chances that H₂ or CH₄ reacts at a collision with a metal were 1.6 decades off, too high in 12, which passes (rev-vdW-DF2 was 1.0 decades off, too high in 10, and passes). The 43 full layers' densities were 27% off, which misses. On metals the outcome was right for 42 of 43 molecules that react on heating, and 18 of 27 that leave whole, which misses. Another 5 of its slowest cases hadn't ended. No rate was checked for a precursor of Mo, Ru or Hf, on a native oxide, or for any precursor on a layer.", "In r²SCAN+rVV10, 39 bound states moved by 0.02 eV on average (1% of the binding), and by 0.2 eV at most. The tops of 34 fastest reactions moved by 0.11 eV (11% of the barrier): four were lower by 0.1 to 0.5 eV, and three were higher, the worst by 0.8 and 1.2 eV. Once a slower reaction's top fell by 0.5 eV, which made it the fastest. Both searches share their potentials and their rules for sites, so they can miss the same path.", "Outside the rates, energies are electronic ones, extrapolated to no smearing, with no zero-point, thermal or entropy terms and no spin–orbit coupling. They hold for this slab and coverage, and the slab's size wasn't varied for this case.", "The face is one ideal slab, without steps, defects or impurities other than any that its description names, and it carries one such molecule in each cell.", "These are calculated steps on ideal slabs, and no forecast of whether or where a film grows, even where the methods agree. A rule that we built on such steps called 22 of 50 published cases of selective deposition rightly (44%), where always saying “no selectivity” gets 25.", "The SiOCH slab may not be in its lowest form. "], "doubts": ["This is one patch of 1.5 nm² of one glass, whose sites differ from each other and from other patches'. It has strained small rings, and hollows about 5 Å deep. Its methyls are all on top, where a real low-k film also has them inside, and often pores."], "binding": {"value": {"quantity": "adsorption energy, which is negative where it binds. With its sign turned it's the barrier to desorption, if none lies in the way of adsorption", "eV": {"r²SCAN+rVV10": -0.89, "HSE06-D3(BJ)": -0.93, "optB88-vdW": -1.06, "rev-vdW-DF2": -0.82, "ωB97M-V": -0.88}, "agreement": "The slab's 5 methods with dispersion agree on the sign, and span 0.24 eV, or 27% of r²SCAN+rVV10's value."}, "relaxed_poses_above_the_lowest_in_r²SCAN+rVV10_eV": "0.00, 0.01, 0.01, 0.29, 0.31, 0.32. These are the relaxations' own energies, before any search for a lower magnetic state.", "held_by": "1 hydrogen bond between its N and the face's H", "shortest_distances_Å": {"its N to the face's H": 1.67}, "states": {"the surface alone": {"bonded_neighbours_Å": {"H107": "O106 0.96"}, "bader_charges_e": {"H107": 0.61}, "gap_eV": {"r²SCAN+rVV10": 6.29, "HSE06-D3(BJ)": 7.33}, "band_edges_from_the_vacuum_eV": {"r²SCAN+rVV10": {"highest_filled": -7.73, "lowest_empty": -1.43}, "HSE06-D3(BJ)": {"highest_filled": -8.57, "lowest_empty": -1.24}}, "dipole_e_Å": -0.13}, "the free molecule": {"bonded_neighbours_Å": {"Si110": "N125 1.73, C119 1.87, C115 1.87, C111 1.88", "N125": "C126 1.45, C124 1.46, Si110 1.73"}, "bader_charges_e": {"Si110": 3.02, "N125": -1.53}, "homo_lumo_gap_eV": {"r²SCAN+rVV10": 4.64, "HSE06-D3(BJ)": 5.0}}, "the bound molecule": {"bonded_neighbours_Å": {"H107": "O106 1.01", "Si110": "N125 1.77, C115 1.86, C111 1.87, C119 1.87", "N125": "C124 1.47, C126 1.48, Si110 1.77"}, "bader_charges_e": {"H107": 0.63, "Si110": 3.0, "N125": -1.49, "sum over the atoms from the gas": 0.08}, "gap_eV": {"r²SCAN+rVV10": 4.59, "HSE06-D3(BJ)": 5.42}, "dipole_e_Å": 0.25}}, "vibrations": {"method": "r²SCAN+rVV10, harmonic, with imaginary wavenumbers written as negative", "moving_atoms": "C7H20NSi", "zero_point_energy_less_the_reactants_eV": 0.06, "wavenumbers_per_cm": [3117, 3109, 3108, 3104, 3102, 3100, 3097, 3095, 3094, 3092, 3076, 3032, 3030, 3026, 3019, 3018, 3016, 3015, 2961, 2698, 1514, 1501, 1495, 1489, 1481, 1479, 1461, 1455, 1452, 1443, 1440, 1438, 1404, 1393, 1390, 1374, 1354, 1323, 1281, 1273, 1268, 1214, 1179, 1157, 1122, 1091, 1064, 1026, 976, 912, 896, 858, 851, 848, 805, 785, 767, 755, 690, 684, 672, 664, 603, 502, 396, 364, 312, 292, 261, 243, 240, 237, 216, 202, 178, 165, 161, 143, 105, 94, 84, 75, 64, 60, 42, 35, 22]}, "positions_Å": "O106 -1.00 13.04 15.81; H107 -0.88 12.43 16.61; Si110 -1.87 10.74 18.54; C111 -3.29 11.94 18.35; H112 -3.44 12.20 17.30; H113 -3.13 12.87 18.90; H114 -4.22 11.50 18.72; C115 -2.17 9.22 17.52; H116 -2.20 9.42 16.45; H117 -1.39 8.46 17.67; H118 -3.12 8.77 17.80; C119 -1.72 10.28 20.35; H120 -0.90 9.57 20.52; H121 -2.64 9.80 20.69; H122 -1.55 11.15 20.98; C123 1.51 9.92 18.23; C124 0.63 10.74 17.30; N125 -0.41 11.55 17.96; C126 0.12 12.59 18.87; C127 1.12 13.53 18.23; H128 2.24 9.36 17.65; H129 2.07 10.56 18.93; H130 0.92 9.21 18.82; H131 1.25 11.40 16.68; H132 0.12 10.07 16.61; H133 -0.74 13.17 19.23; H134 0.57 12.12 19.76; H135 2.05 13.02 17.97; H136 0.72 13.99 17.33; H137 1.37 14.32 18.94"}, "reactions": [{"sort": "exchange of its NEt₂ with the face's O–H", "equation": "O–H* + SiMe₃(NEt₂) → O–SiMe₃* + HNEt₂", "reacting_bonds": {"where_the_path's_search_began": "at an OH bonded to one Si, with that group's own hydrogen", "bonds_to_form": ["H107–N125", "Si110–O106"], "bonds_to_break": ["O106–H107"], "bonds_free_to_break_or_stay": ["Si110–N125"]}, "outcome": "Two saddles were found on the path.", "values": [{"quantity": "barrier, from the bound molecule to the highest saddle", "eV": {"r²SCAN+rVV10": 0.5, "HSE06-D3(BJ)": 0.51, "optB88-vdW": 0.41, "rev-vdW-DF2": 0.46, "ωB97M-V": 0.43}, "agreement": "The slab's 5 methods with dispersion span 0.10 eV, or 20% of r²SCAN+rVV10's value."}, {"quantity": "energy of the highest saddle, from the reactants apart", "eV": {"r²SCAN+rVV10": -0.38, "HSE06-D3(BJ)": -0.41, "optB88-vdW": -0.65, "rev-vdW-DF2": -0.36, "ωB97M-V": -0.46}, "agreement": "The slab's 5 methods with dispersion agree on the sign, and span 0.29 eV, or 76% of r²SCAN+rVV10's value."}, {"quantity": "reaction energy with all the products on the surface, from the reactants apart", "eV": {"r²SCAN+rVV10": -1.47, "HSE06-D3(BJ)": -1.59, "optB88-vdW": -1.72, "rev-vdW-DF2": -1.36, "ωB97M-V": -1.56}, "agreement": "The slab's 5 methods with dispersion agree on the sign, and span 0.36 eV, or 24% of r²SCAN+rVV10's value."}, {"quantity": "reaction energy with the by-product in the gas, from the reactants apart", "eV": {"r²SCAN+rVV10": -1.04, "HSE06-D3(BJ)": -1.11, "optB88-vdW": -1.09, "rev-vdW-DF2": -0.98, "ωB97M-V": -1.04}, "agreement": "The slab's 5 methods with dispersion agree on the sign, and span 0.13 eV, or 13% of r²SCAN+rVV10's value."}, {"quantity": "desorption energy of the by-product, which includes the surface's relaxation afterwards, with no barrier searched for", "eV": {"r²SCAN+rVV10": 0.43, "HSE06-D3(BJ)": 0.47, "optB88-vdW": 0.63, "rev-vdW-DF2": 0.38, "ωB97M-V": 0.52}, "agreement": "The slab's 5 methods with dispersion agree on the sign, and span 0.25 eV, or 58% of r²SCAN+rVV10's value."}], "states": [{"state": "the path's start", "is": "a minimum", "energy_eV": -0.89, "lengths_Å": {"H107–N125": 1.66, "Si110–O106": 3.3, "O106–H107": 1.01, "Si110–N125": 1.77}, "bonded_neighbours_Å": {"O106": "H107 1.01, Si71 1.58", "H107": "O106 1.01", "Si110": "N125 1.77, C119 1.86, C115 1.87, C111 1.87", "N125": "C126 1.48, C124 1.48, Si110 1.77"}, "bader_charges_e": {"O106": -1.53, "H107": 0.64, "Si110": 3.0, "N125": -1.48, "sum over the atoms from the gas": 0.09}, "gap_eV": {"r²SCAN+rVV10": 4.55, "HSE06-D3(BJ)": 5.41}, "dipole_e_Å": 0.14}, {"state": "saddle 1", "is": "a saddle", "energy_eV": -0.38, "lengths_Å": {"H107–N125": 1.04, "Si110–O106": 2.31, "O106–H107": 1.72, "Si110–N125": 1.91}, "angles_deg": {"O106–H107–N125": 123, "Si110–N125–H107": 95, "H107–O106–Si110": 66, "N125–Si110–O106": 70}, "imaginary_wavenumber_per_cm": 74, "bonded_neighbours_Å": {"O106": "Si71 1.56", "H107": "N125 1.04", "Si110": "C115 1.87, C119 1.87, C111 1.90, N125 1.91", "N125": "H107 1.04, C124 1.49, C126 1.50, Si110 1.91"}, "bader_charges_e": {"O106": -1.6, "H107": 0.48, "Si110": 2.98, "N125": -1.33}, "gap_eV": {"r²SCAN+rVV10": 5.11, "HSE06-D3(BJ)": 6.05}, "dipole_e_Å": 0.28}, {"state": "intermediate 1", "is": "a minimum", "energy_eV": -0.47, "lengths_Å": {"H107–N125": 1.02, "Si110–O106": 1.87, "O106–H107": 2.02, "Si110–N125": 2.01}}, {"state": "saddle 2", "is": "a saddle", "energy_eV": -0.45, "lengths_Å": {"H107–N125": 1.02, "Si110–O106": 1.8, "O106–H107": 2.02, "Si110–N125": 2.15}, "angles_deg": {"O106–H107–N125": 101, "Si110–N125–H107": 97, "H107–O106–Si110": 81, "N125–Si110–O106": 76}, "imaginary_wavenumber_per_cm": 54, "bonded_neighbours_Å": {"O106": "Si71 1.58, Si110 1.80", "H107": "N125 1.02", "Si110": "O106 1.80, C119 1.88, C115 1.89, C111 1.93, N125 2.15", "N125": "H107 1.02, C124 1.48, C126 1.49, Si110 2.15"}, "bader_charges_e": {"O106": -1.67, "H107": 0.4, "Si110": 3.01, "N125": -1.16}, "gap_eV": {"r²SCAN+rVV10": 4.38, "HSE06-D3(BJ)": 5.2}, "dipole_e_Å": -0.11}, {"state": "the path's end", "is": "a minimum", "energy_eV": -1.47, "lengths_Å": {"H107–N125": 1.02, "Si110–O106": 1.67, "O106–H107": 2.76, "Si110–N125": 3.75}, "bonded_neighbours_Å": {"O106": "Si71 1.60, Si110 1.67", "H107": "N125 1.02", "Si110": "O106 1.67, C119 1.85, C111 1.86, C115 1.87", "N125": "H107 1.02, C124 1.46, C126 1.46"}, "bader_charges_e": {"O106": -1.69, "H107": 0.34, "Si110": 3.05, "N125": -1.04}, "gap_eV": {"r²SCAN+rVV10": 3.71, "HSE06-D3(BJ)": 4.66}, "dipole_e_Å": -0.11}, {"state": "the surface after the step", "is": "a minimum", "lengths_Å": {"Si110–O106": 1.65}, "bonded_neighbours_Å": {"O106": "Si71 1.60, Si110 1.65", "Si110": "O106 1.65, C111 1.86, C119 1.86, C115 1.86"}, "bader_charges_e": {"O106": -1.69, "Si110": 3.06}, "gap_eV": {"r²SCAN+rVV10": 5.87, "HSE06-D3(BJ)": 6.74}, "band_edges_from_the_vacuum_eV": {"r²SCAN+rVV10": {"highest_filled": -7.05, "lowest_empty": -1.19}, "HSE06-D3(BJ)": {"highest_filled": -7.73, "lowest_empty": -0.99}}, "dipole_e_Å": 0.05}, {"state": "the leaving gas", "is": "a molecule of C₄H₁₁N", "lengths_Å": {"H107–N125": 1.02}, "bonded_neighbours_Å": {"H107": "N125 1.02", "N125": "H107 1.02, C124 1.45, C126 1.45"}, "bader_charges_e": {"H107": 0.33, "N125": -1.04}, "homo_lumo_gap_eV": {"r²SCAN+rVV10": 5.16, "HSE06-D3(BJ)": 5.59}}], "vibrations_at_its_top": {"method": "r²SCAN+rVV10, harmonic, with imaginary wavenumbers written as negative", "moving_atoms": "C7H20NOSi", "zero_point_energy_less_the_reactants_eV": 0.15, "wavenumbers_per_cm": [3133, 3128, 3127, 3117, 3115, 3112, 3108, 3106, 3105, 3101, 3099, 3086, 3078, 3068, 3049, 3035, 3027, 3025, 3023, 3009, 1523, 1506, 1494, 1494, 1489, 1485, 1482, 1460, 1456, 1450, 1446, 1442, 1437, 1408, 1402, 1388, 1371, 1337, 1309, 1281, 1272, 1268, 1215, 1199, 1136, 1110, 1066, 1059, 1023, 925, 908, 869, 857, 842, 835, 798, 796, 792, 735, 720, 701, 666, 648, 602, 521, 375, 366, 327, 317, 303, 276, 275, 257, 247, 238, 214, 207, 189, 170, 153, 127, 117, 93, 89, 85, 74, 49, 37, 22, -77]}, "positions_Å": {"saddle 1": "Si71 10.37 0.72 14.58; O106 11.30 0.86 15.82; H107 12.81 1.61 16.16; Si110 11.89 0.84 18.05; C111 12.66 1.01 19.78; H112 12.88 2.05 20.04; H113 13.55 0.42 19.95; H114 11.90 0.67 20.50; C115 10.52 2.11 18.12; H116 10.77 2.99 17.52; H117 9.62 1.69 17.66; H118 10.31 2.42 19.14; C119 11.46 -0.97 17.91; H120 10.41 -1.06 17.61; H121 11.60 -1.50 18.86; H122 12.04 -1.49 17.14; C123 15.04 3.17 16.43; C124 14.11 2.59 17.48; N125 13.38 1.39 17.00; C126 14.27 0.27 16.56; C127 15.02 -0.43 17.67; H128 14.51 3.34 15.49; H129 15.41 4.14 16.78; H130 15.90 2.54 16.24; H131 14.65 2.32 18.39; H132 13.35 3.32 17.77; H133 13.61 -0.43 16.03; H134 14.96 0.67 15.82; H135 15.64 0.27 18.24; H136 14.34 -0.94 18.36; H137 15.68 -1.17 17.22", "the surface after the step": "Si71 10.34 0.71 14.49; O106 11.28 0.88 15.77; Si110 11.58 0.41 17.32; C111 13.36 0.80 17.65; H112 13.55 1.87 17.57; H113 14.01 0.29 16.93; H114 13.67 0.48 18.65; C115 10.44 1.39 18.43; H116 10.55 2.46 18.26; H117 9.39 1.13 18.23; H118 10.63 1.19 19.48; C119 11.23 -1.41 17.48; H120 10.20 -1.64 17.19; H121 11.38 -1.75 18.50; H122 11.89 -2.00 16.84"}}], "rates": {"about": "Rates are by transition-state theory, from each named method's energies on r²SCAN+rVV10's structures, with a value for each temperature. The spread is the range of the methods' logarithms. rev-vdW-DF2 and optB88-vdW are close kin, so their agreement shows little. Gases are ideal, with their translation, rigid rotation, symmetry number and spin. Calculated vibrations are r²SCAN+rVV10's harmonic ones, of the whole molecule and of the surface's light atoms that it engages. A small imaginary one counts as real, and any under 50 cm⁻¹ is raised to that. Every site is taken to cover 0.2 nm², to match the calculated one, to ignore its neighbours and to trap each molecule that strikes it while it's empty. Desorption follows from that by detailed balance. “At once” marks a constant over kT/h, about 10¹³ s⁻¹, where this theory fails and no spread is given. A reaction's rate is how fast an unreacted site is converted for good, if that were its only reaction. A product can fall back until its by-product leaves, or until a further step uses it up, which is assumed to take a second. Only the time that a site spends unreacted is counted, so a rate can exceed that step's. The rate includes the wait for a molecule, so it can't exceed the collisions, and methods that all reach that limit may still differ on the barrier. Tunnelling, other conformers and a weakly bound molecule's free gliding are left out, so the spread isn't the whole error. These are single steps on an ideal face, and not rates of growth.", "celsius": [150, 250, 350, 450], "gas_pressure_Pa": 10, "log10_collisions_with_a_site_per_second": [4.3, 4.3, 4.2, 4.2], "the_whole_molecule": {"vibrations": "calculated", "entropy_of_adsorption_J_per_mol_K_at_250_C_and_1_bar": -206, "desorption": {"log10_prefactor_per_second_at_250_C": 18.8, "arrhenius_activation_energy_eV_at_250_C": {"r²SCAN+rVV10": 0.79, "rev-vdW-DF2": 0.72, "optB88-vdW": 0.95, "HSE06-D3(BJ)": 0.83, "ωB97M-V": 0.78}, "log10_rate_constant_per_second": {"r²SCAN+rVV10": [9.4, 11.3, 12.5, "at once"], "rev-vdW-DF2": [10.3, 11.9, 13.0, "at once"], "optB88-vdW": [7.4, 9.6, 11.1, 12.1], "HSE06-D3(BJ)": [9.0, 10.9, 12.1, 13.0], "ωB97M-V": [9.5, 11.3, 12.5, "at once"], "spread": [2.9, 2.3, 1.9, null]}}, "log10_share_of_sites_taken_if_it_did_not_react": {"r²SCAN+rVV10": [-5.1, -7.0, -8.2, -9.1], "rev-vdW-DF2": [-5.9, -7.6, -8.8, -9.6], "optB88-vdW": [-3.1, -5.4, -6.9, -7.9], "HSE06-D3(BJ)": [-4.6, -6.6, -7.9, -8.8], "ωB97M-V": [-5.2, -7.0, -8.2, -9.1], "spread": [2.8, 2.2, 1.9, 1.7]}}, "reactions": [{"equation": "O–H* + SiMe₃(NEt₂) → O–SiMe₃* + HNEt₂", "vibrations": "calculated", "over_its_transition_state_from_the_bound_molecule": {"log10_prefactor_per_second_at_250_C": 11.6, "arrhenius_activation_energy_eV_at_250_C": {"r²SCAN+rVV10": 0.58, "rev-vdW-DF2": 0.53, "optB88-vdW": 0.48, "HSE06-D3(BJ)": 0.59, "ωB97M-V": 0.5}, "log10_rate_constant_per_second": {"r²SCAN+rVV10": [4.7, 6.1, 6.9, 7.6], "rev-vdW-DF2": [5.2, 6.5, 7.3, 7.9], "optB88-vdW": [5.9, 7.0, 7.7, 8.2], "HSE06-D3(BJ)": [4.6, 6.0, 6.9, 7.5], "ωB97M-V": [5.7, 6.8, 7.6, 8.1], "spread": [1.3, 1.0, 0.8, 0.7]}}, "log10_reverse_rate_constant_per_second": {"r²SCAN+rVV10": [-2.5, 0.1, 1.8, 3.1], "rev-vdW-DF2": [-1.5, 0.9, 2.5, 3.6], "optB88-vdW": [-2.3, 0.2, 1.9, 3.1], "HSE06-D3(BJ)": [-3.5, -0.7, 1.1, 2.5], "ωB97M-V": [-2.6, -0.1, 1.7, 3.0], "spread": [2.0, 1.6, 1.4, 1.1]}, "desorption_of_its_by_product": {"log10_rate_constant_per_second": {"r²SCAN+rVV10": ["at once", "at once", "at once", "at once"], "rev-vdW-DF2": ["at once", "at once", "at once", "at once"], "optB88-vdW": [11.4, 12.5, "at once", "at once"], "HSE06-D3(BJ)": ["at once", "at once", "at once", "at once"], "ωB97M-V": [12.6, "at once", "at once", "at once"]}}, "log10_chance_that_a_colliding_molecule_reacts_before_it_leaves": {"r²SCAN+rVV10": [-4.7, -5.2, -5.5, -5.7], "rev-vdW-DF2": [-5.0, -5.5, -5.7, -5.9], "optB88-vdW": [-1.6, -2.7, -3.4, -3.9], "HSE06-D3(BJ)": [-4.3, -4.9, -5.3, -5.5], "ωB97M-V": [-3.8, -4.5, -4.9, -5.2], "spread": [3.4, 2.8, 2.3, 2.0]}, "log10_rate_per_site_per_second": {"r²SCAN+rVV10": [-0.4, -0.9, -1.3, -1.5], "rev-vdW-DF2": [-0.7, -1.2, -1.5, -1.7], "optB88-vdW": [2.7, 1.6, 0.9, 0.3], "HSE06-D3(BJ)": [0.0, -0.6, -1.0, -1.3], "ωB97M-V": [0.5, -0.2, -0.7, -1.0], "spread": [3.4, 2.8, 2.4, 2.0]}}]}, "run_times": ["placing of the adsorbate's starts, by geometry alone: 10 s on 4 vCPUs (AMD EPYC).", "relaxations with a learned potential, and not DFT, 2 runs (137 atoms): 2 to 58 s each on one shared H100.", "anneals by molecular dynamics, and relaxations with a learned potential, and not DFT, 2 runs (121 to 137 atoms): 12 to 44 s each on one shared H100.", "search for poses with the learned potential PET-MAD-S 1.6.0 and D3 (137 atoms): 3,172 s on 16 vCPUs (AMD EPYC).", "r²SCAN+rVV10 relaxation, with the learned potential PET-MAD choosing the steps, 11 runs (109 to 137 atoms): 42 to 116 s each on 16 vCPUs (AMD EPYC, Intel Xeon).", "r²SCAN+rVV10 single point, with a search for lower electronic states, 11 runs (109 to 137 atoms): 48 to 112 s each on 16 vCPUs (AMD EPYC, Intel Xeon).", "r²SCAN+rVV10 relaxation of a molecule in the DFT code, with the learned potential PET-MAD choosing the steps, 2 runs (16 to 28 atoms): 43 to 54 s each on 8 vCPUs (AMD EPYC).", "r²SCAN+rVV10 single point of a molecule in the DFT code, with a search for lower electronic states, 2 runs (16 to 28 atoms): 43 to 73 s each on 8 vCPUs (AMD EPYC).", "search for the step's paths with the learned potential PET-MAD and D3(BJ) (137 atoms): 3,467 s on 16 vCPUs (AMD EPYC).", "first guesses at the step's saddles with the learned potential PET-MAD and D3(BJ) (137 atoms): 781 s on 16 vCPUs (AMD EPYC).", "searches for saddles and their ends with a learned potential, and not DFT, 3 runs (137 atoms): 34 to 80 s each on one shared H100.", "turning groups about their bonds, with no energies: 4 s on 4 vCPUs (AMD EPYC).", "checks of the proposed structures with the learned potential PET-MAD and D3(BJ) (137 atoms): 363 s on 8 vCPUs (AMD EPYC).", "r²SCAN+rVV10 search for saddles and their ends in the DFT code, with the learned potential PET-MAD choosing the steps, 2 runs (137 atoms): 1,319 to 1,458 s each on 16 vCPUs (AMD EPYC, Intel Xeon).", "rev-vdW-DF2 single point of a molecule in the DFT code, with a search for lower electronic states, 2 runs (16 to 28 atoms): 37 to 63 s each on 8 vCPUs (Intel Xeon).", "optB88-vdW single point of a molecule in the DFT code, with a search for lower electronic states, 2 runs (16 to 28 atoms): 39 to 72 s each on 8 vCPUs (Intel Xeon).", "HSE06-D3(BJ) single point of a molecule in the DFT code, with a search for lower electronic states (28 atoms): 11 s on one H200.", "ωB97M-V single point of a molecule in the DFT code, with a search for lower electronic states (28 atoms): 15 s on one H200.", "HSE06-D3(BJ) single point of a molecule in the DFT code, with a search for lower electronic states (16 atoms): 42 s on 8 vCPUs (Intel Xeon).", "ωB97M-V single point of a molecule in the DFT code, with a search for lower electronic states (16 atoms): 118 s on 8 vCPUs (Intel Xeon).", "rev-vdW-DF2 single point, with a search for lower electronic states, 2 runs (109 to 137 atoms): 34 to 61 s each on 16 vCPUs (AMD EPYC).", "optB88-vdW single point, with a search for lower electronic states, 2 runs (109 to 137 atoms): 37 to 43 s each on 16 vCPUs (AMD EPYC).", "HSE06-D3(BJ) single point, with a search for lower electronic states, 2 runs (109 to 137 atoms): 14 to 16 s each on one H200.", "ωB97M-V single point, with a search for lower electronic states, 2 runs (109 to 137 atoms): 26 to 32 s each on one H200.", "rev-vdW-DF2 single points on 5 structures in the DFT code, with a search for lower electronic states (137 atoms): 260 s on 16 vCPUs (AMD EPYC).", "optB88-vdW single points on 5 structures in the DFT code, with a search for lower electronic states (137 atoms): 286 s on 16 vCPUs (AMD EPYC).", "HSE06-D3(BJ) single points on 5 structures in the DFT code, with a search for lower electronic states (137 atoms): 60 s on one H200.", "ωB97M-V single points on 5 structures in the DFT code, with a search for lower electronic states (137 atoms): 124 s on one H200.", "r²SCAN+rVV10 force constants by finite differences in the DFT code, 12 runs (109 to 137 atoms): 55 to 900 s each on 16 vCPUs (AMD EPYC).", "r²SCAN+rVV10 force constants by finite differences in the DFT code, 2 runs (16 to 28 atoms): 455 to 4,028 s each on 8 vCPUs (AMD EPYC, Intel Xeon)."]}